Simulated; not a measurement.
{"formula": "CaFe2Al9", "space_group": "P6/mmm", "property": "Bader charges", "method": {"name": "r²SCAN, with Bader's analysis of the density", "program": "our DFT code", "known_error": "In our tests on over 100 crystals, our DFT code's and VASP's mean charges of an element differed by 0.01 e in the median, and by about 0.3 e at most, in perchlorates, where our DFT code's match a calculation with all the electrons."}, "notes": ["Sites are numbered by element in the order of the structure's list, and are given only where an element's atoms differ by 0.05 e or more.", "A Bader charge is not an oxidation state: in a salt it's usually smaller, and in an alloy it also counts how the atoms share the space.", "Our own script averages the atoms' charges, and gives any maximum of the density on a bond between two like atoms of a non-metal or metalloid to those atoms.", "Electrons between the atoms, as in an electride, count as an atom's unless the density has a maximum there.", "The remaining notes are on the crystal's structure and ground state.", "r²SCAN puts the magnetic metals Cr, Fe and Co too low in energy beside many of their compounds, so one that has been made can seem unstable, most of all where that element is among its competing phases.", "r²SCAN can give a metal moments that are too large, or that the real one lacks, and can choose the wrong order."], "structure": {"cell": {"a": 8.009, "c": 3.702}, "sites": [["Ca", "1a", 0, 0, 0], ["Fe", "2c", "1/3", "2/3", 0], ["Al", "3f", 0.5, 0, 0], ["Al", "6m", 0.2093, 0.4186, 0.5]], "relaxed_in": "r²SCAN", "starting_structure": "a calculated one from the Alexandria database"}, "values": {"mean_charges_e": {"Ca": 1.4, "Fe": -4.9, "Al": 0.93}, "charges_of_unlike_sites_e": {"Al1": 1.51, "Al2": 0.65}, "mean_basin_volumes_Å3": {"Ca": 15.9, "Fe": 33.6, "Al": 13.6}}, "ground_state": {"method": "r²SCAN", "program": "our DFT code", "energy_above_hull_meV_per_atom": 19, "magnetic_order": "antiferromagnetic"}, "run_times": {"this_property": ["Our DFT code, r²SCAN single point with Bader charges (12 atoms, 504 k-points, spin-polarised): 34 s on 16 vCPUs (AMD EPYC)."]}}